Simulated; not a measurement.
{"formula": "Mn(BH4)2", "space_group": "I4_1/acd", "property": "orbital make-up of the electronic states", "method": {"name": "r²SCAN, with Löwdin's projections of the states", "program": "our DFT code", "known_error": "In our tests on 61 crystals, our DFT code and VASP agreed within 0.05 eV on a centre and 1 point on a share nine times in ten, but another choice of orbitals often changes a share by 10 to 60% of itself, and typically moves a centre by 0.1 eV, or by 0.3 for an early metal's d and 0.7 for a metal's p."}, "notes": ["Our DFT code projects the states on free atoms' orbitals, made orthogonal by Löwdin's method, and our own script averages over energy, so counts and shares are approximate.", "A shell's centre is the mean energy of the middle 80% of its filled states, over all its element's atoms, and its marks are the means around their 10% and 90% points. Its count includes its share of the bonds, so a formally empty shell has one too.", "Energies are from the valence-band top, and states are counted down to −12 eV, or −17 for B 2p. A shell may have gaps between its marks, so its centre is a mean and needn't be a level. Weight in a distant band can pull a mark far out, and the centre too.", "The shares of the highest filled and the lowest empty state are means over any states that are degenerate with them. Those within 0.3 eV can differ, since a flatter band nearby can outweigh that state.", "The rest of the states lies in shells that aren't named, such as most elements' outer s, or in no orbital, as between the atoms. Most metals' empty p shells aren't projected on, so their neighbours' counts and shares take in part of that weight.", "The remaining notes are on the crystal's structure and ground state.", "r²SCAN can choose the wrong magnetic order, or give one to a crystal that really has none."], "caution": "The crystal's structure or ground state is in some doubt; see the notes after the results.", "structure": {"origin_choice": 2, "cell": {"a": 7.684, "c": 12.105}, "sites": [["Mn", "8a", 0, 0.25, 0.375], ["B", "16e", 0.0213, 0, 0.25], ["H", "32g", 0.0742, 0.0071, 0.831], ["H", "32g", 0.115, 0.1271, 0.2377]], "relaxed_in": "r²SCAN", "starting_structure": "a calculated one from the Materials Cloud three-dimensional crystals database, as copied in the data set Massive Atomic Diversity"}, "values": {"filled_shells": {"Mn 3d": {"electrons_per_atom": 5.3, "centre_eV": -1.57, "lower_mark_eV": -3.5, "upper_mark_eV": -0.2}, "B 2p": {"electrons_per_atom": 2.8, "centre_eV": -2.58, "lower_mark_eV": -3.9, "upper_mark_eV": -0.5}, "H 1s": {"electrons_per_atom": 1.0, "centre_eV": -3.82, "lower_mark_eV": -8.1, "upper_mark_eV": -1.0}}, "shares_within_0.3_eV_of_the_valence_band_top_percent": {"Mn 3d": 53, "B 2p": 25, "H 1s": 21, "the rest": 1}, "shares_within_0.3_eV_of_the_conduction_band_bottom_percent": {"Mn 3d": 85, "H 1s": 9, "B 2p": 3, "the rest": 4}, "shares_of_the_highest_filled_state_percent": {"Mn 3d": 53, "B 2p": 26, "H 1s": 21, "the rest": 1}, "shares_of_the_lowest_empty_state_percent": {"Mn 3d": 80, "H 1s": 12, "B 2p": 3, "the rest": 5}}, "ground_state": {"method": "r²SCAN", "program": "our DFT code", "energy_above_hull_meV_per_atom": 0, "magnetic_order": "antiferromagnetic"}, "notes_on_the_results": {"notes": ["The remaining notes are on the crystal's structure and ground state.", "Without a U, the gap in r²SCAN of a compound with moments on an open d shell can be several times too narrow."]}, "run_times": {"this_property": ["Our DFT code, r²SCAN single point with density of states (44 atoms, 4×4×4 k-mesh, 9×9×9 k-mesh for the density of states, spin-polarised): 51 s on 16 vCPUs (AMD EPYC)."]}}